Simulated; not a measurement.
{"formula": "La2YSe3", "space_group": "P-3m1", "property": "orbital make-up of the electronic states", "method": {"name": "r²SCAN+rVV10, with Löwdin's projections of the states", "program": "our DFT code", "known_error": "In our tests on 61 crystals, our DFT code and VASP agreed within 0.05 eV on a centre and 1 point on a share nine times in ten, but another choice of orbitals often changes a share by 10 to 60% of itself, and typically moves a centre by 0.1 eV, or by 0.3 for an early metal's d and 0.7 for a metal's p."}, "notes": ["Our DFT code projects the states on free atoms' orbitals, made orthogonal by Löwdin's method, and our own script averages over energy, so counts and shares are approximate.", "A shell's centre is the mean energy of the middle 80% of its filled states, over all its element's atoms, and its marks are the means around their 10% and 90% points. Its count includes its share of the bonds, so a formally empty shell has one too.", "Energies are from the Fermi level, and states are counted down to −12 eV, or −17 for La 5d, Y 4d and Se 4p. A shell may have gaps between its marks, so its centre is a mean and needn't be a level. Weight in a distant band can pull a mark far out, and the centre too.", "Densities of states are of both spins, and are converged to about 5%, except beside narrow peaks and in dips. Those at the Fermi level are averaged over about 0.1 eV, so beside a steep edge they take in its tail.", "The rest of the states lies in shells that aren't named, such as most elements' outer s, or in no orbital, as between the atoms. Most metals' empty p shells aren't projected on, so their neighbours' counts and shares take in part of that weight.", "The d shells of La and Y are wide enough to take in part of the neighbours' states, so their weight in the filled states and at the Fermi level can be too high.", "The f shell of La is empty in the free atom, so its count is mixed in from other states, and its weight in the filled states and at the Fermi level depends much on the projection.", "These states are calculated without spin–orbit coupling, which would split Se 4p."], "values": {"filled_shells": {"La 5d": {"electrons_per_atom": 2.2, "centre_eV": null, "lower_mark_eV": null, "upper_mark_eV": -0.3}, "La 4f": {"electrons_per_atom": 0.2, "centre_eV": -2.19, "lower_mark_eV": -4.9, "upper_mark_eV": -0.1}, "Y 4d": {"electrons_per_atom": 2.1, "centre_eV": null, "lower_mark_eV": null, "upper_mark_eV": -0.3}, "Se 4p": {"electrons_per_atom": 4.5, "centre_eV": -4.71, "lower_mark_eV": -5.8, "upper_mark_eV": -3.9}}, "states_at_the_fermi_level_per_eV_per_atom": 0.57, "mean_states_per_eV_per_atom_in_ranges_from_the_fermi_level": {"−1.5 to 0 eV": 0.31, "−0.3 to 0 eV": 0.51, "0 to 0.3 eV": 0.59, "0 to 1.5 eV": 1.04}, "shares_at_the_fermi_level_percent": {"La 5d": 51, "Y 4d": 22, "La 4f": 14, "Se 4p": 6, "the rest": 7}, "states_at_the_fermi_level_per_eV_per_atom_of_its_element": {"La 5d": 0.88, "La 4f": 0.23, "Y 4d": 0.76, "Se 4p": 0.071}}, "structure": {"cell": {"a": 4.202, "c": 10.414}, "sites": [["La", "2d", "1/3", "2/3", 0.3286], ["Y", "1a", 0, 0, 0], ["Se", "1b", 0, 0, 0.5], ["Se", "2d", "1/3", "2/3", 0.8493]], "relaxed_in": "r²SCAN+rVV10", "starting_structure": "a calculated one from the Open Quantum Materials Database"}, "ground_state": {"method": "r²SCAN+rVV10", "program": "our DFT code", "energy_above_hull_meV_per_atom": 2, "magnetic_order": "none"}, "notes_on_the_results": {"notes": ["Part of La 5d lies far down, among the s bands, which pull its lower mark down to −9.5 eV, and can pull its centre too, which comes out at −3.31 eV, so neither is given as a value.", "Part of Y 4d lies far down, among the s bands, which pull its lower mark down to −10.3 eV, and can pull its centre too, which comes out at −3.72 eV, so neither is given as a value.", "Within 1.5 eV of the Fermi level the density of states, per eV and atom and averaged over about 0.1 eV, is highest (3.64) at the upper end of that range. Within 1.5 eV of the Fermi level it is lowest (0.13) at the lower end of that range."]}, "run_times": {"this_property": ["Our DFT code, r²SCAN+rVV10 single point with density of states (6 atoms, 400 k-points, 2,268-point k-mesh for the density of states): 13 s on 16 vCPUs (AMD EPYC)."]}}